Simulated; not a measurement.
{"formula": "ZnBr2", "space_group": "I4_1/acd", "property": "relaxed structure and ground state", "method": {"name": "LAK", "program": "VASP 6.6.1", "in_general": "The crystal is relaxed with density functional theory in VASP, a plane-wave PAW code, using LAK, a meta-GGA functional, with spin. DFT starts from a learned potential's guess (PET-MAD or PET-OMat) where that lies near the starting structure, and from the starting structure too where the guess goes far. A few collinear magnetic orders are tried wherever a moment survives, and the relaxation keeps the starting symmetry unless such an order lowers it. All this is at 0 K, for perfectly ordered crystals, without zero-point energy, spin–orbit coupling, a Hubbard U or long-range dispersion forces. VASP gives the energies, forces and stresses, and our own optimiser moves the atoms and the cell, with the stress corrected for the finite cutoff."}, "values": {"volume_Å3_per_atom": 29.99, "density_g_per_cm3": 4.16, "formation_energy_eV_per_atom": -1.091, "band_gap_eV": 3.87, "least_direct_gap_eV": 3.87, "magnetic_order": "none"}, "structure": {"origin_choice": 2, "cell": {"a": 11.399, "c": 22.155}, "sites": [["Zn", "32g", 0.1169, 0.1248, 0.3125], ["Br", "16d", 0, 0.25, 0.0039], ["Br", "16e", 0.242, 0, 0.25], ["Br", "32g", 0.0078, -0.0002, 0.8753]], "relaxed_in": "LAK", "starting_structure": "a measured one from the Crystallography Open Database", "before_relaxation": {"space_group": "I4_1/acd", "origin_choice": 2, "cell": {"a": 11.389, "c": 21.773}, "sites": [["Zn", "32g", 0.1112, 0.1243, 0.3123], ["Br", "16d", 0, 0.25, 0.0043], ["Br", "16e", 0.2366, 0, 0.25], ["Br", "32g", 0.0135, 0.0028, 0.8754]]}}, "measured": ["Measured at an unlisted temperature: a = 11.389 Å and c = 21.773 Å (Zeitschrift für Kristallographie 166, 189, 1984; COD 8104393). The relaxed volume is 1.9% larger. In the measured cell, the relaxed fractional coordinates put every atom within 0.08 Å of its measured place."], "notes_on_the_results": {"notes": ["Relaxed ZnBr₂: space group I4_1/acd, 48 atoms in the primitive cell, 29.99 Å³ per atom, 4.16 g/cm³", "Neighbours: Zn has 4 Br (1 at 2.44 and 3 at 2.45 Å) [ZnBr₄ tetrahedron]. Br1 has 2 Zn at 2.44 Å (106° apart). Br2 has 2 Zn at 2.45 Å (109° apart). Br3 has 2 Zn at 2.45 Å (106° apart). The shortest Zn–Zn distance is 3.90 Å.", "DFT ends in this structure both from the starting structure and from a learned potential's guess.", "Formation energy: −1.091 eV per atom, from hcp Zn (space group P6_3/mmc) and solid Br₂ (space group Cmce).", "Magnetism: no moments survive from a start with parallel spins.", "Band gap (LAK): 3.87 eV, direct, at Γ."]}, "run_times": {"this_calculation": ["The learned potential PET-MAD, first guess at the structure, which DFT may not use (48 atoms): 23 s on 4 vCPUs (AMD EPYC).", "VASP, LAK single point, 3 runs (48 atoms): from 13 min (16 k-points) to 29 min (9 k-points, spin-polarised, light settings) on 16 vCPUs (AMD EPYC), summing to 57 min.", "The learned potential PET-OMat, finite-difference Hessian to precondition DFT's relaxation, 2 runs (48 atoms): 11 to 13 s each on 4 vCPUs (AMD EPYC).", "VASP, LAK relaxation, 2 runs (48 atoms): 69 min (9 k-points, 8 steps) and 74 min (4 k-points, 7 steps) on 16 vCPUs (AMD EPYC).", "VASP, LAK single point with band energies (48 atoms, 9 k-points, bands at 23 k-points): 63 min on 16 vCPUs (AMD EPYC).", "Together these used 70 vCPU-hours."]}}